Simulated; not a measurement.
{"film": "Ru", "face": "Ru(10-11)", "precursor": "Ru(dmbd)(CO)3", "co_reactants": ["O3"], "abbreviations": {"dmbd": "2,3-dimethylbutadiene, C6H10"}, "about": "A calculated cycle of thermal atomic layer deposition (ALD), in growth on one face of the film itself, so it says nothing of nucleation on another material. Its values are calculated, and use a measurement only where they say so. The precursor and the process may never have been tried, and volatility wasn't calculated. * marks an adsorbed species, (g) a gas and (s) a solid. Formulas show which atoms are joined, and no multiple bonds.", "caveat": "In rev-vdW-DF2's tests of this slab with Cl, CO and an adatom, a finer k-mesh than the energies' moved an energy of adsorption by up to 0.02 eV (1.0%), a wider cell (where the site was the same) by 0.008 eV (0.4%), and more held layers by 0.09 eV (4.8%), where the percentages are of those energies' mean size.", "series": ["Thermal ALD on Ru(10-11) with O3, in which the metal's precursor changes", "Thermal ALD on Ru(10-11) from Ru(dmbd)(CO)3, in which the co-reactant changes", "Thermal ALD from Ru(dmbd)(CO)3 and O3, in which the film or its face changes"], "conditions": "Ru(dmbd)(CO)3 at 10 Pa for 2 s, then O3 at 100 Pa for 10 s, each followed by 5 s in vacuum.", "method": {"slab": "The slab was cut from the crystal at rev-vdW-DF2's lattice (a = 2.711, c = 4.276 Å), and is 6.5 Å thick, with its lowest 50% of atoms held. In rev-vdW-DF2 its surface energy is 10% above that of the lowest face that was tried, (0001).", "dft": "Plane-wave PAW DFT in our DFT code. Each adsorbed fragment and each step was calculated alone on a slab about 11 to 14 Å wide. Learned potentials proposed poses and paths, and rev-vdW-DF2 gave the structures and the adsorbates' harmonic vibrations. r²SCAN+rVV10, optB88-vdW and RPBE are single points on those. optB88-vdW is close kin to rev-vdW-DF2, so their agreement shows little. RPBE has no dispersion, and can leave a molecule unbound on those structures, which acts as a false barrier to its landing, so its kinetics means little for bulky precursors.", "network": "The steps were listed by rule: the loss of each ligand, the scissions of small fragments, chosen transfers of H and of ligands, and the ways to volatile products. A step outside that list may be faster. A metal complex or silane that any of our cycles doses is taken only in the pose in which it lands, even where a step makes it on the face. Some have a form that is lower by 0.2 to about 2 eV, so such a step can be far too slow. A larger ligand breaks down only by the one or two routes that a rough search with the learned potential PET-MAD found easiest, and takes H in one order. That choice matters: for one Ru precursor, adding other cycles' carbon fragments cut the growth 7 to 600 times, and the precursor's own deposition thousands of times.", "rates": "Harmonic transition-state theory, on the adsorbates' own modes less a saddle's lowest, with those under 50 cm⁻¹ raised to that, and ideal gases with their full entropy. There's no tunnelling, and equivalent paths count once. Diffusion and a molecule's landing in its adsorbed state are assumed to have no barrier. An atom joins or leaves a solid, with no barrier, as a bare adatom. On a flat face a lone one usually lies well above the solid, so the last ligand may leave more easily at a real step or island. A metal atom can also do so with one of the face's O, as at a kink, and in a further run with one halogen. Either can give etching, which may or may not be real. Where DFT's layers of a compound film's own elements, or of Al or Zn, gather into islands, atoms also pass straight between those and the solids, which can speed etching as well as growth, though a step's values are a lone adatom's. Other atoms first have to leave theirs.", "simulation": "Our own mean-field rate equations, with 15 sites a nm² and nothing fitted to measurements, ran from the clean face for up to 100 cycles. Residues can go on building up for thousands, so even a growth that isn't marked as still changing may later fall, or stop. By-products never return, one with a metal, Si or B but no C or H leaves no faster than its vapour pressure in that functional allows (where it isn't also a reactant, and the calculated solids and 100 Pa of O2 can make it up; RPBE's is often many powers of ten above the others', and can give false etching), and the face keeps its structure. In a cycle, residues stay on top and block the face, and a solid that their chemical potentials favour is only noted. The precursor was also run by itself, on the steps that all its cycles on this face share, and once more with its metal's carbides, nitrides, oxides and phosphides free to grow and one atomic layer of the film within reach. Any carbon of its own can also become graphite, with no barrier, in a third such run, and in no other. In those three its own O, and its N except on a nitride, are crowded as its other fragments are. No other solid has a surface of its own, so the model can miss the growth of an oxide that ends a real window. The cycles ended sooner only where they repeated exactly, or were very slow to integrate. Any others are marked as still changing if their deposit varied by over 5% plus 0.005 atoms a nm² in the last 30, unless they swing. A swing's mean can depend on the time steps. Bare foreign adatoms that are under 1e-20 a site name no solid, unless the face also holds islands of them, or bare carbon chains.", "crowding": "A fragment's binding weakens as in DFT's layers of it, or of one with the same two or more atoms other than H, and steeply beyond the densest, which a small cell can make too sharp for a large ligand. Any other, and NH3, is raised by the layer's spreading pressure times its van der Waals footprint, and if it's volatile by at most its binding. Any attraction in DFT's layers is left out, unless single atoms gather into islands. A gas with a calculated vapour pressure counts as volatile above 1e-4 Pa, a sharp switch that can itself start or stop the growth. Only this cycle's own layers lend their curves, so another cycle on this face may crowd the same fragment differently. A molecule that may lie on top of the layer takes almost no room, so one that evaporates slowly can pile up past a layer. A metal complex's saddle is raised as its reactants are, and any other by the mean of its two sides. There are no hydrogen bonds between unlike species, so NH3 and H2O are hindered too much. In 5678 of our rev-vdW-DF2 calculations of a fragment or a saddle in a layer of another, made after this rule was chosen, the mean rise was 0.52 eV, and 0.80 eV by this rule, whose mean error was 0.50 eV (77% of the rises' mean size). 40% of those layers were of O, CO, Cl or F, and 75% on pure metals. A full layer can jam, since a step's products need their whole size in it, which can give a false lack of growth. Growth can be very sensitive to those sizes: making one residue 7% smaller cut one cycle's a hundredfold, and giving fragments that differ only in H their own sizes, in place of one, moved some onsets by over 200 K, in several functionals alike. The model also assumes that H crowds only H, that bare metal atoms crowd only each other, that a co-reactant's own O, N, halogen, Si, B, Al or Zn species crowd only each other (but for O beside a halide or oxide precursor), and that all the rest crowd each other. In DFT's layers those groups do crowd each other. The assumption stands in for a real layer's defects and for reactions on top of it, so the groups' amounts can add up to more than a real face holds. One further run has a single group. Where a layer was calculated in two cells, and its lone fragment binds more strongly in the wider one than in the narrower, that gain is left out, as is any smaller repulsion. Here an adsorbed metal atom with two or more O and nothing else is crowded as those O are, since by its footprint it would take the place of a layer of O. DFT's few cells of such oxides among O crowd them less than that, so their escape may be underestimated."}, "checks_against_measurements": ["This model missed our pass mark against published processes (70% of each outcome right, and temperatures within 50 K, better than guessing their median and 75% in order). So did an earlier version, whose cases guided its changes. It ran at its own doses, on flat faces, and is fitted to no case, but wasn't built blind to any. Growth counted, self-limited or not, at any temperature that the paper tried, unless one foreign solid stayed favoured. The figures are rev-vdW-DF2's. Its new cases are too few for a pass. Of 6 processes that grew the metal, it grew it in 3, but all of those are just old cases with one more dose. In 6 that grew an oxide or a nitride, it grew no metal, but nothing else either. For 7 precursors, its temperatures of decomposition were a mean 219 K from the published ones (42% of the absolute temperature; +162 K with its sign), or 120 K (23%; +40 K) if their carbon can become graphite, against 85 K for guessing their median. Many of the published ones are only upper bounds, and one is disputed. On the old cases, which are no test of the changes, it grew the metal in 19 of the 24 that did (RPBE in 4, and rev-vdW-DF2 in 2 if every adsorbate crowds every other), and wrongly in 3 of the 11 that didn't. It was off by 78 K (16%; +58 K) in 18 lowest reported temperatures of growth, against 47 K for guessing, and by 267 K (50%; +255 K) in 8 of decomposition, or 126 K (24%; +37 K) with graphite, against 86 K. Temperatures outside 50 to 650 °C count as those ends, and without graphite 9 of the 15 precursors didn't decompose below 650 °C. Most of the processes that grew the metal burn the ligands of Ru, Rh or Ir, and none confirms the model's growth from a chloride, or of a silicide or an aluminide.", "The model also missed our pass mark on published processes for Co, Cu, Ni, Pt, W and four nitrides, with no silicide or aluminide among them. They were listed beforehand, but the model was then changed after runs on closely related cycles, and a few weren't calculated. In rev-vdW-DF2 it grew the metal in 13 of 15 that did (7 if every adsorbate crowds every other, and 4 in RPBE), though two of those were only a Cu precursor's own decomposition. The count stayed at 13 until more of nitrogen's steps were added, which made it 14, but that came after these results had been seen, so the gain is no test. It grew the metal in just 2 of 12 more that had been set aside as poorer tests. It grew a conducting nitride in 2 of 10 that did, and only from 450 °C. Of 28 that gave an oxide, another nitride or nothing, it wrongly grew the conductor in 11 (4 with that crowding), and nothing in 14. With O₂ or O₃ as the only co-reactant, all 12 processes of Co, Cu, Ni and W really gave oxides, but it gave the metal in 7. It was off by a mean 122 K (23% of the absolute temperature; +89 K with its sign) in 11 lowest reported temperatures of growth, most of all on the nitrides, against 79 K for guessing their median. In 11 temperatures of decomposition, many only bounds and none on Cu or Ni, it was off by 264 K (51%; +264 K), or 135 K (26%; +84 K) with graphite, against 66 K. Those figures count as 650 °C the 2 that didn't grow below that, and the 7 that didn't decompose (1 with graphite).", "Against the tabulated enthalpies of 26 whole reactions of 12 precursors (halides, carbonyls and RuO₄), for each molecule of precursor, the mean absolute error was 1.57 eV (47% of the mean size) in rev-vdW-DF2, 1.59 (47%) in r²SCAN+rVV10, 1.94 (57%) in optB88-vdW and 1.76 (52%) in RPBE. Every one was too far uphill in every method, so the methods' spread doesn't show this error. VASP repeated three of them in all but RPBE, and was a further 0.05 to 0.36 eV uphill (2% to 13% of the error). In rev-vdW-DF2, 93 differences between them of over 0.3 eV (5.1 on average) were 15% off, and 95% had the right sign. So rev-vdW-DF2 missed our pass mark (0.5 eV and 15%). For 3 that burn two precursors' ligands, the mean absolute error was 5.53 eV (8.9% of the mean size) in rev-vdW-DF2, 4.46 (7.1%) in r²SCAN+rVV10, 5.67 (9.1%) in optB88-vdW and 4.88 (7.8%) in RPBE. So rev-vdW-DF2 missed our pass mark (the same).", "Against 15 barriers of small molecules on Ru, Rh, Ir and NiAl, derived from measurements (three are those of functionals that match molecular beams, one of them RPBE), the mean absolute error was 0.41 eV (46% of the mean size) in rev-vdW-DF2, 0.50 (55%) in r²SCAN+rVV10, 0.35 (39%) in optB88-vdW and 0.16 (18%) in RPBE. On average rev-vdW-DF2 put the 7 from the gas 0.56 eV (77%) too low, the 5 splittings on the surface 0.29 eV (31%) too low and the 3 recombinations 0.28 eV (22%) too high. In rev-vdW-DF2, 29 differences between them of over 0.2 eV (0.87 on average) were 58% off, and 86% had the right sign. So rev-vdW-DF2 missed our pass mark (0.2 eV and 25%, with differences under 50% off and 85% right in sign). RPBE met it. Trends between faces are barely tested. No measured case had a halogen, a precursor or a large ligand, or was on Mo or a silicide.", "Against 9 binding energies of H, O and small molecules on Ru, Rh and Ir, derived from measurements, the mean absolute error was 0.33 eV (29% of the mean size) in rev-vdW-DF2, 0.49 (43%) in r²SCAN+rVV10, 0.33 (29%) in optB88-vdW and 0.29 (25%) in RPBE. In rev-vdW-DF2, all of them were too strong. RPBE's error is mostly that of NH₃ and two alkanes, which it binds too weakly or not at all. In rev-vdW-DF2, 7 differences between them of over 0.2 eV (0.61 on average) were 25% off, and 100% had the right sign. So rev-vdW-DF2 missed our pass mark (0.2 eV and 25%, with differences under 50% off and 85% right in sign). Trends between faces are barely tested. No measured case had a halogen, a precursor or a large ligand, or was on Mo or a compound."], "this_network": {"fragments": 79, "steps": {"with a saddle": 140, "with no saddle on their lowest proposed path": 3, "with an estimated top": 3}, "layers": 11}, "how_steps_are_given": "Each functional's list is the reaction energy and the barrier (electronic, in eV), and log10 of the rate constant per second at 200, 300 and 400 °C. All are for the bare face, and count from reactants that lie apart, so crowding changes them. A rate is the constant times each reactant's coverage, and a landing's is for one site at its dose's pressure. The bonds and the prefactor are rev-vdW-DF2's, and the prefactor goes with the electronic barrier at 300 °C. The lists of fastest steps rank only scissions, chosen transfers and desorption, and not additions or most other reverse steps, which may be faster.", "cycle": {"simulation": "rev-vdW-DF2's at 300 °C", "outcome": "self-limited growth", "its last cycle's balance for each Ru atom, to two figures, without traces but with side reactions, which an endless supply of gas can make huge": "Ru(dmbd)(CO)3(g) + 4.9e+06 O3(g) → Ru(s) + 0.17 dmbd(g) + 6 CO2(g) + 2 CO(g) + 3.5 H2(g) + 7.3e+06 O2(g) + 0.68 H2O(g)", "route": "One closed route along that cycle's net flows, for one unit of Ru. Others run beside it, so its net reaction needn't be the balance.", "net": {"reaction": "Ru(dmbd)(CO)3(g) + 5 O3(g) → Ru(s) + 9 CO2(g) + 5 H2(g)", "electronic energy, and free energy at 200, 300 and 400 °C with each gas at 1 bar, in eV": {"rev-vdW-DF2": [-36.3, -41.54, -42.49, -43.44], "r²SCAN+rVV10": [-38.01, -43.25, -44.21, -45.16], "optB88-vdW": [-36.61, -41.86, -42.81, -43.76], "RPBE": [-36.84, -42.08, -43.03, -43.99]}, "agreement": "The functionals agree on the sign at 300 °C, where they differ by up to 1.72 eV, or 4% of its mean size.", "by_other_methods": {"about": "Enthalpy at 298 K, partly from measurement. The gases and the solid's free atoms are in each method, in Gaussians, with rev-vdW-DF2's vibrations. The atoms condense by their elements' measured enthalpies of sublimation (CRC Handbook, 2000), and a compound forms from its elements in rev-vdW-DF2. It has no spin–orbit coupling, whose lowering of a heavy atom would put deposition further downhill. No rate or simulation uses it. Against the tabulated enthalpies of 12 reductions of gaseous halides and oxides by H₂, the mean absolute error was 0.46 eV (20% of the mean size) in ωB97M-V, 0.55 (23%) in ωB97M(2) and 0.35 (15%) in CCSD(T). So ωB97M-V missed our pass mark (0.5 eV and 15%). On the 26 reactions by which the slabs' methods were checked, the mean absolute error was 0.72 eV (21% of the mean size) in ωB97M-V, 0.85 (25%) in ωB97M(2) and 0.32 (9.4%) in CCSD(T). On the 3 that burn ligands, the mean absolute error was 1.68 eV (2.7% of the mean size) in ωB97M-V, 1.68 (2.7%) in ωB97M(2) and 0.32 (2.1%) in CCSD(T) (on the 1 that gave a value). No scored case had Rh or Ir.", "enthalpy_at_25_°C_eV": {"CCSD(T)": -39.3, "ωB97M-V": -40.99, "ωB97M(2)": -40.16}}}, "doses": [{"dose": "Ru(dmbd)(CO)3", "sum": "Ru(dmbd)(CO)3(g) + 7 O* → Ru(s) + 5 CO2(g) + 5 H2(g) + 4 C*", "steps": [{"step": "Ru(dmbd)(CO)3(g) → Ru(dmbd)(CO)3*", "rev-vdW-DF2": [-4.44, 0.0, 3.7, 3.7, 3.6], "r²SCAN+rVV10": [-5.17, 0.0, 3.7, 3.7, 3.6], "optB88-vdW": [-4.16, 0.0, 3.7, 3.7, 3.6], "RPBE": [-1.48, 0.0, 3.7, 3.7, 3.6]}, {"step": "Ru(dmbd)(CO)3* → Ru(CH3C(CH)C(CH2)CH3)(CO)3* + H*", "rev-vdW-DF2": [-0.53, 0.3, 11.3, 11.6, 11.9], "r²SCAN+rVV10": [-0.51, 0.32, 11.1, 11.5, 11.8], "optB88-vdW": [-0.48, 0.36, 10.7, 11.1, 11.5], "RPBE": [-0.52, 0.31, 11.2, 11.6, 11.9], "bonds_at_the_saddle": "C–H 1.55 Å", "log10_prefactor": 14.3}, {"step": "Ru(CH3C(CH)C(CH2)CH3)(CO)3* → Ru(CO)3* + CH3C(CH)C(CH2)CH3*", "rev-vdW-DF2": [-0.28, 0.26, 9.6, 9.9, 10.2], "r²SCAN+rVV10": [-0.39, 0.19, 10.3, 10.5, 10.7], "optB88-vdW": [-0.14, 0.3, 9.0, 9.5, 9.8], "RPBE": [-0.14, 0.3, 9.1, 9.5, 9.9], "bonds_at_the_saddle": "Ru–C 2.91 Å", "log10_prefactor": 12.2}, {"step": "CH3C(CH)C(CH2)CH3* → CH3C(CH)C(CH)CH3* + H*", "rev-vdW-DF2": [-0.57, 0.3, 10.6, 11.0, 11.3], "r²SCAN+rVV10": [-0.65, 0.31, 10.4, 10.9, 11.2], "optB88-vdW": [-0.48, 0.33, 10.3, 10.8, 11.1], "RPBE": [-0.52, 0.28, 10.8, 11.2, 11.5], "bonds_at_the_saddle": "C–H 1.56 Å", "log10_prefactor": 13.7}, {"step": "CH3C(CH)C(CH)CH3* → CH3C(C)C(CH)CH3* + H*", "rev-vdW-DF2": [-0.65, 0.3, 10.9, 11.3, 11.6], "r²SCAN+rVV10": [-0.7, 0.3, 10.9, 11.3, 11.7], "optB88-vdW": [-0.59, 0.32, 10.7, 11.1, 11.5], "RPBE": [-0.66, 0.29, 11.0, 11.4, 11.7], "bonds_at_the_saddle": "C–H 1.59 Å", "log10_prefactor": 14.0}, {"step": "CH3C(C)C(CH)CH3* → CH3C(C)C(C)CH3* + H*", "rev-vdW-DF2": [-0.52, 0.43, 9.8, 10.4, 10.9], "r²SCAN+rVV10": [-0.61, 0.46, 9.5, 10.2, 10.7], "optB88-vdW": [-0.46, 0.44, 9.6, 10.3, 10.8], "RPBE": [-0.47, 0.4, 10.1, 10.7, 11.1], "bonds_at_the_saddle": "C–H 1.64 Å", "log10_prefactor": 14.2}, {"step": "CH3C(C)C(C)CH3* → CH3C(C)C(C)CH2* + H*", "rev-vdW-DF2": [0.09, 0.85, 4.7, 6.0, 7.0], "r²SCAN+rVV10": [0.02, 0.86, 4.7, 6.0, 7.0], "optB88-vdW": [0.19, 0.93, 3.9, 5.4, 6.4], "RPBE": [0.35, 0.97, 3.4, 5.0, 6.1], "bonds_at_the_saddle": "C–H 1.52 Å", "log10_prefactor": 13.5}, {"step": "CH3C(C)C(C)CH2* → CH3C(C)C(C)CH* + H*", "rev-vdW-DF2": [0.01, 0.69, 7.3, 8.4, 9.1], "r²SCAN+rVV10": [-0.06, 0.69, 7.3, 8.4, 9.1], "optB88-vdW": [0.14, 0.8, 6.1, 7.4, 8.3], "RPBE": [0.12, 0.79, 6.3, 7.5, 8.4], "bonds_at_the_saddle": "C–H 1.65 Å", "log10_prefactor": 14.4}, {"step": "CH3C(C)C(C)CH* → CH2C(C)C(C)CH* + H*", "rev-vdW-DF2": [-0.25, 0.52, 8.2, 8.9, 9.4], "r²SCAN+rVV10": [-0.32, 0.52, 8.2, 8.9, 9.5], "optB88-vdW": [-0.15, 0.62, 7.1, 8.0, 8.7], "RPBE": [-0.04, 0.72, 6.1, 7.2, 8.0], "bonds_at_the_saddle": "C–H 1.53 Å", "log10_prefactor": 13.5}, {"step": "CH2C(C)C(C)CH* → CH2CC* + CHCC*", "rev-vdW-DF2": [-0.16, 0.86, 5.0, 6.5, 7.6], "r²SCAN+rVV10": [-0.31, 0.87, 4.9, 6.4, 7.5], "optB88-vdW": [-0.21, 0.84, 5.1, 6.7, 7.7], "RPBE": [-0.28, 0.86, 5.0, 6.5, 7.6], "bonds_at_the_saddle": "C–C 2.05 Å", "log10_prefactor": 14.1}, {"step": "Ru(CO)3* → Ru(CO)2* + CO*", "rev-vdW-DF2": [-0.7, 0.04, 12.7, 12.8, 12.9], "r²SCAN+rVV10": [-0.81, 0.02, 13.0, 13.1, 13.1], "optB88-vdW": [-0.61, 0.0, 13.0, 13.1, 13.1], "RPBE": [-0.59, 0.0, 13.0, 13.1, 13.1], "bonds_at_the_saddle": "Ru–C 2.80 Å", "log10_prefactor": 13.2}, {"step": "Ru(CO)2* → Ru(CO)* + CO*", "rev-vdW-DF2": [-0.04, 0.39, 9.2, 9.9, 10.4], "r²SCAN+rVV10": [0.04, 0.43, 8.7, 9.5, 10.1], "optB88-vdW": [-0.06, 0.31, 9.9, 10.5, 11.0], "RPBE": [-0.16, 0.25, 10.6, 11.1, 11.4], "bonds_at_the_saddle": "Ru–C 3.05 Å", "log10_prefactor": 13.3}, {"step": "CH2CC* → CHCC* + H*", "rev-vdW-DF2": [-0.24, 0.49, 9.4, 10.1, 10.6], "r²SCAN+rVV10": [-0.31, 0.49, 9.4, 10.1, 10.6], "optB88-vdW": [-0.12, 0.59, 8.3, 9.2, 9.8], "RPBE": [-0.1, 0.61, 8.2, 9.1, 9.7], "bonds_at_the_saddle": "C–H 1.56 Å", "log10_prefactor": 14.4}, {"step": "CHCC* → CHC* + C*", "times": "2", "rev-vdW-DF2": [-0.85, 0.91, 3.7, 5.3, 6.5], "r²SCAN+rVV10": [-0.99, 0.87, 4.2, 5.7, 6.8], "optB88-vdW": [-0.73, 1.04, 2.4, 4.3, 5.6], "RPBE": [-0.79, 0.96, 3.2, 4.9, 6.1], "bonds_at_the_saddle": "C–C 1.82 Å", "log10_prefactor": 13.4}, {"step": "Ru(CO)* → Ru* + CO*", "rev-vdW-DF2": [-0.08, 0.18, 10.7, 11.1, 11.4], "r²SCAN+rVV10": [-0.01, 0.2, 10.5, 10.9, 11.2], "optB88-vdW": [-0.09, 0.08, 11.8, 12.0, 12.1], "RPBE": [-0.09, 0.04, 12.2, 12.3, 12.4], "bonds_at_the_saddle": "Ru–C 2.91 Å", "log10_prefactor": 12.7}, {"step": "CHC* → C2* + H*", "times": "2", "rev-vdW-DF2": [0.4, 1.44, -0.4, 2.0, 3.7], "r²SCAN+rVV10": [0.31, 1.44, -0.4, 2.0, 3.7], "optB88-vdW": [0.47, 1.51, -1.2, 1.3, 3.1], "RPBE": [0.49, 1.49, -1.0, 1.5, 3.3], "bonds_at_the_saddle": "C–H 1.46 Å", "log10_prefactor": 14.6}, {"step": "C2* + O* → CCO*", "times": "2", "rev-vdW-DF2": [0.18, 1.66, -4.6, -1.5, 0.6], "r²SCAN+rVV10": [0.36, 1.82, -6.3, -2.9, -0.6], "optB88-vdW": [0.07, 1.6, -3.9, -1.0, 1.1], "RPBE": [-0.18, 1.67, -4.7, -1.6, 0.6], "bonds_at_the_saddle": "C–O 1.85 Å", "log10_prefactor": 13.1}, {"step": "CCO* → CO* + C*", "times": "2", "rev-vdW-DF2": [-0.98, 0.49, 8.1, 8.9, 9.5], "r²SCAN+rVV10": [-1.14, 0.44, 8.6, 9.3, 9.8], "optB88-vdW": [-0.84, 0.61, 6.8, 7.8, 8.6], "RPBE": [-0.78, 0.59, 7.0, 8.0, 8.7], "bonds_at_the_saddle": "C–C 1.67 Å", "log10_prefactor": 13.2}, {"step": "CO* + O* → CO2*", "times": "5", "rev-vdW-DF2": [1.28, 1.52, -3.3, -0.5, 1.5], "r²SCAN+rVV10": [1.24, 1.58, -4.0, -1.0, 1.0], "optB88-vdW": [1.27, 1.46, -2.7, 0.1, 2.0], "RPBE": [1.4, 1.51, -3.2, -0.4, 1.6], "bonds_at_the_saddle": "C–O 1.68 Å", "log10_prefactor": 12.9}, {"step": "CO2* → CO2(g)", "times": "5", "rev-vdW-DF2": [0.86, 0.86, 7.4, 9.0, 10.1], "r²SCAN+rVV10": [1.14, 1.14, 4.4, 6.5, 8.0], "optB88-vdW": [0.79, 0.79, 8.1, 9.6, 10.6], "RPBE": [-0.15, 0.0, 13.0, 13.1, 13.1], "log10_prefactor": 16.5}, {"step": "2 H* → H2*, with no saddle by assumption", "times": "5", "note": "Many starts of H2* fell apart as they relaxed on the learned potential PET-MAD, so the simulation lets it split and rejoin with no saddle, beside any path that has one. DFT didn't test that.", "reaction_energy_eV": {"rev-vdW-DF2": 0.81, "r²SCAN+rVV10": 0.92, "optB88-vdW": 0.74, "RPBE": 0.74}}, {"step": "H2* → H2(g)", "times": "5", "rev-vdW-DF2": [0.53, 0.53, 9.0, 9.9, 10.5], "r²SCAN+rVV10": [0.68, 0.68, 7.4, 8.6, 9.4], "optB88-vdW": [0.47, 0.47, 9.6, 10.4, 10.9], "RPBE": [0.32, 0.32, 11.3, 11.8, 12.1], "log10_prefactor": 14.6}, {"step": "Ru* → Ru(s)", "reaction_energy_eV": {"rev-vdW-DF2": -0.82, "r²SCAN+rVV10": -0.86, "optB88-vdW": -0.75, "RPBE": -0.7}}]}, {"dose": "O3", "sum": "5 O3(g) + 4 C* → 4 CO2(g) + 7 O*", "steps": [{"step": "O3(g) → 3 O*", "times": "5", "note": "No minimum was found for O3*, whose pieces stand for it.", "rev-vdW-DF2": [-10.74, 0.0, 5.1, 5.0, 5.0], "r²SCAN+rVV10": [-11.52, 0.0, 5.1, 5.0, 5.0], "optB88-vdW": [-10.78, 0.0, 5.1, 5.0, 5.0], "RPBE": [-9.54, 0.0, 5.1, 5.0, 5.0]}, {"step": "C* + O* → CO*", "times": "4", "rev-vdW-DF2": [0.78, 2.29, -10.9, -6.7, -3.7], "r²SCAN+rVV10": [0.95, 2.45, -12.6, -8.1, -4.9], "optB88-vdW": [0.69, 2.28, -10.8, -6.6, -3.6], "RPBE": [0.52, 2.25, -10.5, -6.4, -3.4], "bonds_at_the_saddle": "C–O 1.76 Å", "log10_prefactor": 13.4}, {"step": "CO* + O* → CO2*", "times": "4", "values": "as above"}, {"step": "CO2* → CO2(g)", "times": "4", "values": "as above"}]}]}, "competing_reactions": {"fastest_steps_of_each_reactant_and_ligand": {"Ru(dmbd)(CO)3*": [{"step": "Ru(dmbd)(CO)3* → Ru(dmbd)(CO)2* + CO*", "rev-vdW-DF2": [-0.62, 0.03, 12.5, 12.6, 12.6], "r²SCAN+rVV10": [-0.6, 0.03, 12.5, 12.5, 12.6], "optB88-vdW": [-0.59, 0.01, 12.7, 12.7, 12.7], "RPBE": [-0.86, 0.0, 13.0, 13.1, 13.1], "bonds_at_the_saddle": "Ru–C 2.38 Å", "log10_prefactor": 12.8}, {"step": "Ru(dmbd)(CO)3* → Ru(CH3C(CH)C(CH2)CH3)(CO)3* + H*", "values": "as above"}, {"step": "Ru(dmbd)(CO)3* → Ru(CO)3* + dmbd*", "note": "Its top isn't a converged saddle, but is held where a learned potential's was.", "rev-vdW-DF2": [-0.37, 0.6, 8.5, 9.6, 10.4], "r²SCAN+rVV10": [-0.34, 0.65, 8.0, 9.2, 10.0], "optB88-vdW": [-0.35, 0.55, 9.1, 10.1, 10.8], "RPBE": [-0.43, 0.56, 9.0, 10.0, 10.7], "log10_prefactor": 14.9}, {"step": "Ru(dmbd)(CO)3* → Ru(dmbd)(CO)3(g)", "rev-vdW-DF2": [4.44, 4.44, -27.5, -19.1, -13.3], "r²SCAN+rVV10": [5.17, 5.17, -35.3, -25.5, -18.7], "optB88-vdW": [4.16, 4.16, -24.6, -16.7, -11.2], "RPBE": [1.48, 1.48, 4.0, 6.9, 8.9], "log10_prefactor": 19.9}], "dmbd*": [{"step": "dmbd* → CH3C(CH)C(CH2)CH3* + H*", "rev-vdW-DF2": [-0.45, 0.31, 11.8, 12.0, 12.2], "r²SCAN+rVV10": [-0.56, 0.27, 12.2, 12.4, 12.5], "optB88-vdW": [-0.27, 0.48, 9.9, 10.5, 11.0], "RPBE": [-0.24, 0.53, 9.4, 10.1, 10.6], "bonds_at_the_saddle": "C–H 1.57 Å", "log10_prefactor": 14.7}, {"step": "dmbd* + O* → CH3C(CH)C(CH2)CH3* + OH*", "rev-vdW-DF2": [0.15, 1.2, 2.1, 4.2, 5.6], "r²SCAN+rVV10": [0.05, 1.26, 1.6, 3.7, 5.2], "optB88-vdW": [0.28, 1.25, 1.6, 3.7, 5.2], "RPBE": [0.36, 1.28, 1.3, 3.5, 5.0], "bonds_at_the_saddle": "C–H 1.37 Å, H–O 1.36 Å", "log10_prefactor": 14.7}, {"step": "dmbd* → dmbd(g)", "rev-vdW-DF2": [2.74, 2.74, -10.8, -5.7, -2.1], "r²SCAN+rVV10": [3.13, 3.13, -14.9, -9.1, -5.0], "optB88-vdW": [2.61, 2.61, -9.3, -4.4, -1.1], "RPBE": [1.04, 1.04, 7.4, 9.3, 10.6], "log10_prefactor": 18.5}], "CO*": [{"step": "CO* → C* + O*", "rev-vdW-DF2": [-0.78, 1.51, -3.3, -0.5, 1.4], "r²SCAN+rVV10": [-0.95, 1.5, -3.2, -0.5, 1.4], "optB88-vdW": [-0.69, 1.59, -4.1, -1.3, 0.8], "RPBE": [-0.52, 1.73, -5.6, -2.5, -0.3], "bonds_at_the_saddle": "C–O 1.76 Å", "log10_prefactor": 12.7}, {"step": "CO* → CO(g)", "rev-vdW-DF2": [2.19, 2.19, -6.9, -2.9, -0.2], "r²SCAN+rVV10": [2.37, 2.37, -8.8, -4.5, -1.5], "optB88-vdW": [2.07, 2.07, -5.6, -1.8, 0.7], "RPBE": [1.63, 1.63, -0.9, 2.0, 4.0], "log10_prefactor": 16.3}]}, "the_precursor_alone": {"about": "One dose and purge of the precursor on the clean face at 400 °C, in rev-vdW-DF2's simulation.", "gases_given_off_less_taken_up_per_nm2": {"H2(g)": 11, "CO(g)": 8.2, "Ru(dmbd)(CO)3(g)": -2.7, "dmbd(g)": 0.11}, "left_on_each_nm2": {"CHCC*": 5.0, "C2*": 0.31}, "one_of_its_routes": "Ru(dmbd)(CO)3(g) → Ru(s) + 2 CHCC* + 3 CO(g) + 4 H2(g)", "steps": [{"step": "Ru(dmbd)(CO)3(g) → Ru(dmbd)(CO)3*", "values": "as above"}, {"step": "Ru(dmbd)(CO)3* → Ru(CH3C(CH)C(CH2)CH3)(CO)3* + H*", "values": "as above"}, {"step": "Ru(CH3C(CH)C(CH2)CH3)(CO)3* → Ru(CO)3* + CH3C(CH)C(CH2)CH3*", "values": "as above"}, {"step": "CH3C(CH)C(CH2)CH3* → CH3C(CH)C(CH)CH3* + H*", "values": "as above"}, {"step": "CH3C(CH)C(CH)CH3* → CH3C(C)C(CH)CH3* + H*", "values": "as above"}, {"step": "CH3C(C)C(CH)CH3* → CH3C(C)C(C)CH3* + H*", "values": "as above"}, {"step": "CH3C(C)C(C)CH3* → CH3C(C)C(C)CH2* + H*", "values": "as above"}, {"step": "CH3C(C)C(C)CH2* → CH3C(C)C(C)CH* + H*", "values": "as above"}, {"step": "CH3C(C)C(C)CH* → CH2C(C)C(C)CH* + H*", "values": "as above"}, {"step": "CH2C(C)C(C)CH* → CH2CC* + CHCC*", "values": "as above"}, {"step": "Ru(CO)3* → Ru(CO)2* + CO*", "values": "as above"}, {"step": "Ru(CO)2* → Ru(CO)* + CO*", "values": "as above"}, {"step": "CH2CC* → CHCC* + H*", "values": "as above"}, {"step": "Ru(CO)* → Ru* + CO*", "values": "as above"}, {"step": "CO* → CO(g)", "times": "3", "values": "as above"}, {"step": "2 H* → H2*, with no saddle by assumption", "times": "4", "values": "as above"}, {"step": "H2* → H2(g)", "times": "4", "values": "as above"}, {"step": "Ru* → Ru(s)", "values": "as above"}]}, "by_thermodynamics": {"about": "Each reactant's most favourable overall reaction by itself or with the film, whatever its rate, among the calculated solids and this network's gases, by rev-vdW-DF2's free energy at 300 °C.", "Ru(dmbd)(CO)3": {"reaction": "Ru(dmbd)(CO)3(g) → Ru(s) + 5 C(s) + 3/2 CO2(g) + 5/2 CH4(g)", "electronic energy, and free energy at 200, 300 and 400 °C with each gas at 1 bar, in eV": {"rev-vdW-DF2": [-3.3, -4.96, -5.27, -5.58], "r²SCAN+rVV10": [-3.36, -5.02, -5.33, -5.63], "optB88-vdW": [-3.24, -4.9, -5.21, -5.51], "RPBE": [-2.76, -4.42, -4.73, -5.03]}, "agreement": "The functionals agree on the sign at 300 °C, where they differ by up to 0.60 eV, or 12% of its mean size."}, "O3": {"reaction": "3/2 Ru(s) + O3(g) → 3/2 RuO2(s)", "electronic energy, and free energy at 200, 300 and 400 °C with each gas at 1 bar, in eV": {"rev-vdW-DF2": [-6.59, -5.51, -5.3, -5.09], "r²SCAN+rVV10": [-7.4, -6.32, -6.11, -5.9], "optB88-vdW": [-7.05, -5.96, -5.75, -5.54], "RPBE": [-5.23, -4.15, -3.94, -3.73]}, "agreement": "The functionals agree on the sign at 300 °C, where they differ by up to 2.17 eV, or 41% of its mean size."}}, "decomposition_in_the_gas": {"method": "Single points in Gaussian bases in our DFT code, on PBE0-D3(BJ) structures, for the single steps that a search with the learned potential OrbMol-v2 found likeliest. Saddles have transition-state theory's rates, and bonds that break without one a ceiling, from rejoining at every collision. The rates are for 10 Pa of the vapour in 100 Pa of N2, and are forward ones alone, so less is lost where the products rejoin. Surfaces, chains and routes of several steps aren't counted, and can be far faster. Against 5 measured rates of silanes' and aluminium alkyls' eliminations at high pressure, the rates were off by a mean factor of 18.1 in ωB97M-V, 19.8 in PBE0-D3(BJ) and 86.0 in r²SCAN-D4. As free-energy barriers, in ωB97M-V, 8 differences between them of over 0.2 eV (0.68 on average) were 29% off, and 100% had the right sign. So ωB97M-V missed our pass mark (tenfold, with differences under 50% off and 85% right in sign). No transition metal's rate was checked, nor the slowing at low pressure. These rates aren't in the simulation.", "Ru(dmbd)(CO)3": {"fastest_at_400_°C": "Ru(dmbd)(CO)3 → Ru(dmbd)(CO)2 + CO", "log10 of a ceiling on the calculated channels' forward rate per second at 200, 300 and 400 °C": {"ωB97M-V": [0.7, 3.8, 5.8], "PBE0-D3(BJ)": [-1.4, 2.1, 4.5], "r²SCAN-D4": [-1.9, 1.7, 4.2], "ωB97M(2)": [-1.0, 2.4, 4.8], "CCSD(T)": [0.2, 3.4, 5.5]}}, "O3": {"fastest_at_400_°C": "O3 → O2 + O", "log10 of a ceiling on the calculated channels' forward rate per second at 200, 300 and 400 °C": {"ωB97M-V": [0.5, 1.8, 2.7], "PBE0-D3(BJ)": [0.5, 1.8, 2.7], "r²SCAN-D4": [-1.4, 0.2, 1.4], "ωB97M(2)": [0.3, 1.6, 2.5], "CCSD(T)": [-1.6, 0.1, 1.3]}}}}, "simulated_growth": {"about": "Simulated every 25 °C. Growth is the metal's atoms a nm² in the last cycle, and counts from 0.15. It's unlimited, as in chemical vapour deposition, if it's over 30 or if a dose of the precursor by itself still deposits over a quarter as much after 200 to 1,900 s of it, on the shared steps, which lack any traps or routes that this cycle's add. That deposit may then still be changing, by tenfold or more. What one reactant deposits otherwise is named at about that share, and etching is a net loss of the metal. Such rates assume an endless supply of gas. Self-limited growth needn't be saturated, since the cycle may clear the residues that stop a reactant by itself. A window is where growth is self-limited, the metal's share of the deposit is within 9 at.% of the film's, the precursor doesn't go on depositing with its residues, and no foreign solid is named. One is named only if it's favoured at the end of every dose (in unlimited growth, of the precursor's), among the elements and the incomplete set of compounds, nearly all binary, that were calculated. The face also has to hold over one atom a nm² of each of its foreign elements, even if only in whole ligands, so a solid may be favoured within a window too. Of several, the one that gains most for each of its atoms is named, though another may be more stable. All four functionals put every checked deposition from a halide, a carbonyl or RuO4 too far uphill, by about half of its enthalpy's mean size, so a lack of growth, or etching, may be false even where they agree.", "doubt": "As the precursor lands, a ligand already lets go of much of its hold on the metal, so its binding includes that, and its first barriers aren't those of the whole molecule. Whether a search finds such a form is partly chance, and can make similar precursors' binding differ by over 2 eV. The precursor's carbon has no sink in the model's main runs, so any that stays shuts the face, and limits the growth by assumption. A lack of deposition by the precursor alone, or a window's upper end, is therefore no sign that it's stable. In the other limit, if its carbon can also become graphite with no barrier, which may be too easy, the precursor alone first goes on depositing at 275 °C in rev-vdW-DF2. Only bare C atoms and chains become graphite, so any other fragments can jam the face, and delay that by over 100 K. RuO3 leaves as fast as its vapour pressure in the model allows at 650 °C in r²SCAN+rVV10. That rate is an upper bound, and the pressure can be several powers of ten off, so any etching, onset or end of growth there is unsure. Near or below the simulated amounts of O*, DFT's layers rebuild the face or react, so their saturation is unsure, and a real face may go on reacting. Whether rev-vdW-DF2 has a window rests on which adsorbates are assumed to crowd each other.", "rev-vdW-DF2": {"outcomes": {"50 °C": "no growth of Ru, with solid RuO2 favoured", "75 to 125 °C": "self-limited growth", "150 to 225 °C": "no growth of Ru, with solid RuO2 favoured", "250 to 625 °C": "self-limited growth", "650 °C": "etching"}, "°C": [100, 150, 200, 250, 300, 350, 400], "Ru in a cycle": [2.5, 0, 0, 2.7, 3.2, 3.5, 4.1], "Ru from the precursor alone, with no sink for its carbon": [0, 0, 0, 0, 0, 0, 0], "Ru from the precursor alone, if its residues can form solids, and its carbon graphite, with no barrier": [0, 0, 0, 0.0083, 2.7, 3.6, 15], "C left in broken ligands by its first dose": [10, 16, 16, 16, 16, 16, 16], "at_50_°C_where_the_cycles_give_no_growth": {"left_on_each_nm2": {"O*": 15, "RuO(dmbd)*": 1.5, "CHCC*": 0.81, "CH3CO*": 0.15}, "most_limiting_step": "None was confirmed. Making Ru(dmbd)(CO)* → Ru(CO)* + dmbd* ten times faster both ways raises the growth a few cycles later from 3.2e-08 to 3.2e-07, the most of 1 tried that pile up no residue, but that gain fades. Over the last 20 of 200 more cycles the mean growth is 1.4e-08 with that haste, and 1.5e-09 without. No other step was followed so long."}}, "r²SCAN+rVV10": {"outcomes": {"50 to 75 °C": "no growth of Ru, with solid RuO2 favoured", "100 to 150 °C": "self-limited growth", "175 to 225 °C": "no growth of Ru, with solid RuO2 favoured", "250 to 650 °C": "self-limited growth"}, "°C": [100, 150, 200, 250, 300, 350, 400], "Ru in a cycle": [2.4, 2.6, 0, 2.7, 2.8, 3.0, 3.7], "Ru from the precursor alone, with no sink for its carbon": [0.0064, 0, 0, 0, 0, 0, 0], "Ru from the precursor alone, if its residues can form solids, and its carbon graphite, with no barrier": [0.0064, 0, 0, 0, 2.7, 3.0, 7.4], "C left in broken ligands by its first dose": [9.1, 13, 16, 16, 16, 16, 16], "at_75_°C_where_the_cycles_give_no_growth": {"left_on_each_nm2": {"O*": 15, "RuO(dmbd)*": 1.8, "H*": 0.21, "Ru(dmbd)(CO)*": 0.067}, "most_limiting_step": "Ru(dmbd)(CO)* → Ru(CO)* + dmbd*, in the dose and purge of O3. Its barrier on the bare face is 1.15 eV. Made ten times faster both ways, it raises the growth a few cycles later from 9.4e-07 to 9.7e-06, the most of 1 tried that pile up no residue. Over the last 20 of 200 more cycles the mean growth is 8e-06 with that haste, and 5.1e-07 without."}}, "optB88-vdW": {"outcomes": {"50 to 75 °C": "no growth of Ru, with solid RuO2 favoured", "100 to 125 °C": "self-limited growth", "150 to 250 °C": "no growth of Ru, with solid RuO2 favoured", "275 to 625 °C": "self-limited growth", "650 °C": "etching"}, "°C": [100, 150, 200, 250, 300, 350, 400], "Ru in a cycle": [3.0, 0, 0, 0, 5.0, 3.3, 4.7], "Ru from the precursor alone, with no sink for its carbon": [0, 0, 0, 0, 0, 0, 0], "Ru from the precursor alone, if its residues can form solids, and its carbon graphite, with no barrier": [0, 0, 0, 0, 2.8, 3.0, 6.7], "C left in broken ligands by its first dose": [9.3, 16, 16, 16, 16, 16, 16], "at_75_°C_where_the_cycles_give_no_growth": {"left_on_each_nm2": {"O*": 15, "CHCC*": 2.1, "RuO(dmbd)*": 1.1}}}, "RPBE": {"outcomes": {"50 to 150 °C": "no growth of Ru, with solid RuO2 favoured", "175 to 425 °C": "self-limited growth", "450 to 650 °C": "etching"}, "°C": [100, 150, 200, 250, 300, 350, 400], "Ru in a cycle": [0, 0, 3.0, 2.8, 2.0, 1.9, 1.3], "Ru from the precursor alone, with no sink for its carbon": [0, 0, 0, 0, 0, 0, 0], "Ru from the precursor alone, if its residues can form solids, and its carbon graphite, with no barrier": [0, 0, 0.49, 5.5, 170, 100, 30], "C left in broken ligands by its first dose": [12, 16, 16, 14, 11, 6.5, 4.5], "at_150_°C_where_the_cycles_give_no_growth": {"left_on_each_nm2": {"O*": 11, "CHCC*": 5.2}, "most_limiting_step": "The face is still slowly filling with O, of which the doses remove less than they bring."}}, "rev-vdW-DF2, if every adsorbate crowds every other": {"50 °C": "no growth of Ru, with solid RuO2 favoured", "75 to 275 °C": "no growth of Ru, with solid C favoured", "300 °C": "no growth of Ru, with solid RuO2 favoured", "325 to 400 °C": "self-limited growth, with solid C favoured", "425 to 475 °C": "no growth of Ru, with solid RuO2 favoured", "500 °C": "etching, with solid RuO2 favoured", "525 to 650 °C": "etching"}}, "one_simulated_cycle": {"about": "Cycle 3 of rev-vdW-DF2's simulation at 300 °C, on each nm². Only the largest amounts are given.", "doses": [{"dose": "Ru(dmbd)(CO)3", "gases_given_off_less_taken_up": {"H2(g)": 11, "CO(g)": 6.6, "CO2(g)": 5.5, "Ru(dmbd)(CO)3(g)": -3.2, "dmbd(g)": 0.54, "H2O(g)": 0.094}, "left_after_its_purge": {"O*": 5.0, "CHCC*": 4.2, "C*": 0.98, "CCO*": 0.11}}, {"dose": "O3", "gases_given_off_less_taken_up": {"O2(g)": 24000000, "O3(g)": -16000000, "CO2(g)": 14, "H2O(g)": 2.1, "H2(g)": 0.021}, "left_after_its_purge": {"O*": 13}}]}, "simulated_window_up_to_400_°C": {"rev-vdW-DF2": "75 to 125 and 250 to 400 °C", "r²SCAN+rVV10": "100 to 150 and 250 to 400 °C", "optB88-vdW": "100 to 125 and 275 to 400 °C", "RPBE": "175 to 400 °C", "agreement": "All have one, and share 275 to 400 °C.", "rev-vdW-DF2, if every adsorbate crowds every other": "none", "what the precursor's own deposition leaves of each window if its carbon can also become graphite with no barrier": {"rev-vdW-DF2": "75 to 125 and 250 °C", "r²SCAN+rVV10": "100 to 150 and 250 °C", "optB88-vdW": "100 to 125 and 275 °C", "RPBE": "175 to 200 °C"}, "caveat": "Within rev-vdW-DF2's window, a long dose of the precursor by itself favours solid C. It might go on decomposing on that solid, which the model can't show, so a real window may end far lower.", "solids_within_a_cycle": "At 300 °C rev-vdW-DF2 favours solid C after Ru(dmbd)(CO)3, by 0.75 eV an atom; and RuO2 after O3, by 0.71 eV an atom. The model keeps such atoms on top, for another dose to remove, so a real film may be less pure, or that solid."}}